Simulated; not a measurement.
{"title": "Selective deposition: ZrCl₄ [zirconium tetrachloride] on a layer of the inhibitor SiMe₃(NMe₂) [(dimethylamino)trimethylsilane] on amorphous HfO₂ with 6.7 OH per nm²", "layer": {"each_molecule_binds_by": "SiMe₃(NMe₂) + H* → SiC₃H₉* + C₂H₇N", "note": "The layer is taken as given here, whether or not it would form and last at a process's temperature."}, "notation": "A star marks what is bound to the surface, and an inhibitor's group is written as its formula in square brackets.", "series": [{"series": "Selective deposition: ZrCl₄ [zirconium tetrachloride] on a layer of SiMe₃(NMe₂) [(dimethylamino)trimethylsilane] on each surface", "what_changes": "the surface"}, {"series": "Selective deposition: each precursor on a layer of SiMe₃(NMe₂) [(dimethylamino)trimethylsilane] on amorphous HfO₂ with 6.7 OH per nm²", "what_changes": "the precursor"}, {"series": "Selective deposition: ZrCl₄ [zirconium tetrachloride] on a layer of each inhibitor on amorphous HfO₂ with 6.7 OH per nm²", "what_changes": "the inhibitor"}], "method": {"slab": "The slab was cut from a glass that the learned potential PET-MAD-S 1.6 quenched from the melt, and that r²SCAN+rVV10 relaxed to zero stress. Its lower part is held, and carries three split water molecules. That potential placed the water, and annealed the slab, and r²SCAN+rVV10 then chose among several forms. Learned potentials proposed the layer's packing. For this record DFT relaxed all but the 49 held atoms of the slab's 141 (Hf₂₈Si₃C₉H₃₈O₆₃), in a periodic cell of 11.05 by 10.82 Å at 92° (1.19 nm²) that is 32.5 Å high. Those atoms and that height are the full layer's.", "dft": "Plane-wave PAW DFT, with a cutoff of 540 eV (around which the plane waves fade out), the Γ point alone, Gaussian smearing of 0.01 eV and a dipole correction. Each gas is one molecule in a box, at the same cutoff. Structures were converged on r²SCAN+rVV10's own forces, to 0.05 eV/Å, or at worst 0.1, unless a doubt says otherwise, by our optimiser, in which a learned potential only chooses the next point. Each energy is then a single point with a search for lower electronic states, magnetic ones included. The values in HSE06-D3(BJ), optB88-vdW, rev-vdW-DF2 and ωB97M-V are such single points on r²SCAN+rVV10's structures, and not those methods' own minima or saddles.", "search": "The structures were proposed by the potential PET-MAD (PET-MAD-S 1.6, learned from r²SCAN without spin), with D3(BJ) added. For binding, the whole precursor was dropped on the layer from up to 32 starts, and the lowest were briefly annealed with the layer. A reaction's own start counts as bound too, unless the potential's way in to it has a hump that would hinder it. A lower start behind such a hump is noted, or listed as a reaction if it binds by over 1.8 eV. Each search's energies count from the lowest, in DFT, of a few forms of the layer alone, among them any lower one that it had itself made. These reactions were searched, unless a note says otherwise: the sort that is fastest on the clean face and up to two others, at the roomiest places that the layer leaves, and the likeliest of a few sorts of attack on the inhibitor. For each, the precursor was lowered into the layer from up to 32 starts, held with its bonds half made, and annealed. The lowest structures were climbed to saddles, or scanned along those bonds. Where the top was low, the precursor was also drawn back out by stages, to look for a higher point on its way in. DFT then converged the best path's top and its products, but didn't follow the path between them. A saddle has a negative curvature in DFT along the reacting bonds, and may have soft unstable motions besides. Where none was reached, the top is a structure that springs held, without the springs' energy, which can lie above or below the true saddle. Where the way in has a top too, the values are for the one whose free energy at 500 K is estimated to be higher, and each rate takes whichever is higher by its own method and temperature. A second learned potential also annealed some of the best structures, and its structure is used where DFT found that clearly lower. A lower pose or path, or another reaction altogether, may exist.", "states": "All of these are r²SCAN+rVV10's, unless a key names another method. An atom's number is its place in the cell, and a bonded neighbour is any atom within about 1.3 times the sum of the covalent radii, which at a saddle can be a mere contact. Energies count from the surface before the step, with any arriving gas far away. A slab's gap and edges are those of the whole thin slab at its k-points, surface states and underside included, so they aren't the material's own. The dipole is the whole cell's, and is positive where its positive end is on top. The room above a site is the mean distance to the inhibitors' nearest heavy atom from points 1.5, 3 and 4.5 Å above it, each counted up to 6 Å. Positions are those of the precursor and the atoms that hold it, with the vacuum along +z.", "rates": "Rates are by transition-state theory, from each named method's energies on r²SCAN+rVV10's structures, with a value for each temperature. The spread is the range of the methods' logarithms. rev-vdW-DF2 and optB88-vdW are close kin, so their agreement shows little. Gases are ideal, with their translation, rigid rotation, symmetry number and spin. Calculated vibrations are r²SCAN+rVV10's harmonic ones, of the whole molecule and of the surface's light atoms that it engages. A small imaginary one counts as real, and any under 50 cm⁻¹ is raised to that. Vibrations from the clean face are r²SCAN+rVV10's harmonic ones for the same sort of state without the inhibitor, so they leave out any entropy that crowding takes. Estimated vibrations come from a rule of ours, which turns a gas's rigid motions into soft vibrations and is fitted to calculated ones, so their prefactors are only typical ones. On 919 calculated states, most of them outside that fit, it misses the free energy's thermal part by 12% on average (about 13-fold in a rate at 280 °C), and by far more with bulky ligands, so it's shifted to match a like calculated state where there is one. Every site is taken to cover 0.2 nm², to match the calculated one, to ignore its neighbours and to trap each molecule that strikes it while it's empty. Desorption follows from that by detailed balance. “At once” marks a constant over kT/h, about 10¹³ s⁻¹, where this theory fails and no spread is given. A reaction's rate is how fast an unreacted site is converted for good, if that were its only reaction. A product can fall back until its by-product leaves, or until a further step uses it up, which is assumed to take a second. Only the time that a site spends unreacted is counted, so a rate can exceed that step's. The rate includes the wait for a molecule, so it can't exceed the collisions, and methods that all reach that limit may still differ on the barrier. Tunnelling, other conformers and a weakly bound molecule's free gliding are left out, so the spread isn't the whole error. These are single steps on an ideal face, and not rates of growth."}, "known_errors": ["This method's transition states missed our check against measurements: r²SCAN+rVV10 put 18 of 19, mostly of small molecules on silicon and metals, lower against the gas than experiments do, and was off by 0.38 eV on average (76% of their mean size, or 3.7 decades in a rate at 250 °C), and rev-vdW-DF2 by 0.30 eV (59%). A second check judged r²SCAN+rVV10's mean errors by pass marks that we fixed beforehand. Its measurements are mostly of small molecules, and its desorptions mostly of weakly bound ones, near 200 K. The 55 free-energy barriers to desorption from metals were 22% off, mostly too high, which passes, but is no better than guessing one value for all (rev-vdW-DF2 was 30% off, mostly too low, and misses). Without Au and Ag r²SCAN+rVV10's error is 32%, which would miss. The 31 on bare oxides and graphite were 18% off, which passes (rev-vdW-DF2 was 29% off, and misses). The 20 prefactors of desorption were 1.5 decades off, mostly too high, which only just passes, but is no better than guessing one value for all. The 16 free-energy barriers to a first reaction on metals were 26% off, mostly too low, which misses (rev-vdW-DF2 was 26% off, mostly too low, and misses). The 14 free-energy barriers to a layer's decomposition on metals were 51% off, mostly too high, which misses, and is no better than guessing one value for all (rev-vdW-DF2 was 50% off, and misses). The worst was four times too high, in a perfect layer that left its fragments no free site, and 3 more layers gave no value. The 10 chances that a precursor reacts at a collision were 4.2 decades off, too high in 8, which misses, and is no better than guessing one value for all (rev-vdW-DF2 was 4.0 decades off, too high in 8, and misses). About half of those references are our estimates from the dose that saturates a face, whereas the calculation is for its best site. The 12 chances that H₂ or CH₄ reacts at a collision with a metal were 1.6 decades off, too high in 12, which passes (rev-vdW-DF2 was 1.0 decades off, too high in 10, and passes). The 43 full layers' densities were 27% off, which misses. On metals the outcome was right for 42 of 43 molecules that react on heating, and 18 of 27 that leave whole, which misses. Another 5 of its slowest cases hadn't ended. No rate was checked for a precursor of Mo, Ru or Hf, on a native oxide, or for any precursor on a layer.", "The layer is one packing in a small periodic cell, on an ideal slab, and a missing molecule repeats in every cell. A real layer has a range of gaps, and boundaries and dirt, and can spread aside to make room. A co-reactant can also change it, as by hydrolysing a silane's remaining ligands. So these numbers don't say whether a real film grows. No barrier in a layer has been checked against a measurement.", "Forty cases on layers were searched again, from another seed and with twice the effort. In r²SCAN+rVV10, 76 bound states moved by 0.06 eV on average (5% of the binding), and three were lower by 0.2 to 0.9 eV. 126 reactions' tops moved by 0.15 eV (13% of their mean distance from the gas's level): 12 were lower by 0.2 to 1.3 eV, and 14 higher by 0.2 to 1.0. So the fastest rate at 250 °C moved over a hundredfold on 17 of 75 faces. Both searches share their potentials and their rules for sites, and can miss the same path.", "Outside the rates, energies are electronic ones, extrapolated to no smearing, with no zero-point, thermal or entropy terms and no spin–orbit coupling. They hold for this slab and coverage, and the slab's size wasn't varied for this case.", "These are calculated steps on ideal slabs, and no forecast of whether or where a film grows, even where the methods agree. A rule that we built on such steps called 22 of 50 published cases of selective deposition rightly (44%), where always saying “no selectivity” gets 25."], "doubts": ["This is one patch of 1.2 nm² of one glass, whose sites differ from each other and from other patches'."], "on_the_full_layer": {"the_layer_alone": {"room_above_the_roomiest_site_Å": 3.7, "gap_eV": {"r²SCAN+rVV10": 4.37, "HSE06-D3(BJ)": 5.39}, "band_edges_from_the_vacuum_eV": {"r²SCAN+rVV10": {"highest_filled": -5.53, "lowest_empty": -1.16}, "HSE06-D3(BJ)": {"highest_filled": -6.22, "lowest_empty": -0.83}}, "dipole_e_Å": 0.61}, "binding": {"value": {"quantity": "adsorption energy of the whole precursor, which is negative where it binds", "eV": {"r²SCAN+rVV10": -1.22, "HSE06-D3(BJ)": -1.48, "optB88-vdW": -1.12, "rev-vdW-DF2": -0.78, "ωB97M-V": -1.55}, "agreement": "The slab's 5 methods with dispersion agree on the sign, and span 0.77 eV, or 63% of r²SCAN+rVV10's value."}, "held_by": "bonding of its Zr to the face's O, bonding of its Cl to the face's Hf and hydrogen bonding of its Cl to the face's H", "shortest_distances_Å": {"its Cl to the face's Hf": 2.88, "its Zr to the face's O": 2.16}, "height_of_its_Zr_above_the_undisturbed_layer's_highest_heavy_atom_Å": -3.2, "bader_charge_of_the_bound_molecule_e": -0.12}, "reactions": [{"sort": "exchange of its Cl with the face's O–H", "equation": "O–H* + ZrCl₄ → O–ZrCl₃* + HCl", "outcome": "DFT converged a saddle, which in the learned potential leads from the whole precursor to the products. On the way in between the inhibitors, the potential found no hump that lay above both its own top of the reaction and a level 1.1 eV under the gas.", "values": [{"quantity": "energy of the saddle, from the layer and the gas apart", "eV": {"r²SCAN+rVV10": -0.31, "HSE06-D3(BJ)": -0.52, "optB88-vdW": -0.3, "rev-vdW-DF2": 0.03, "ωB97M-V": -0.53}, "agreement": "The slab's 5 methods with dispersion lie on both sides of zero, and span 0.56 eV, or 181% of r²SCAN+rVV10's value."}, {"quantity": "barrier, from the bound precursor to the saddle", "eV": {"r²SCAN+rVV10": 0.92, "HSE06-D3(BJ)": 0.96, "optB88-vdW": 0.82, "rev-vdW-DF2": 0.81, "ωB97M-V": 1.02}, "agreement": "The slab's 5 methods with dispersion span 0.21 eV, or 23% of r²SCAN+rVV10's value."}, {"quantity": "that top less the same reaction's on the clean face, each from its own reactants apart, in its own cell and at its own best site, which needn't be the same one", "eV": {"r²SCAN+rVV10": 1.37, "HSE06-D3(BJ)": 1.35, "optB88-vdW": 1.18, "rev-vdW-DF2": 1.35, "ωB97M-V": 1.13}, "agreement": "The slab's 5 methods with dispersion agree on the sign, and span 0.24 eV, or 18% of r²SCAN+rVV10's value."}, {"quantity": "reaction energy with all the products on the surface, from the layer and the gas apart", "eV": {"r²SCAN+rVV10": -0.57, "HSE06-D3(BJ)": -0.81, "optB88-vdW": -0.57, "rev-vdW-DF2": -0.23, "ωB97M-V": -0.84}, "agreement": "The slab's 5 methods with dispersion agree on the sign, and span 0.61 eV, or 107% of r²SCAN+rVV10's value."}, {"quantity": "reaction energy with its last product in the gas, from the layer and the gas apart", "eV": {"r²SCAN+rVV10": -0.32, "HSE06-D3(BJ)": -0.6, "optB88-vdW": -0.33, "rev-vdW-DF2": -0.07, "ωB97M-V": -0.6}, "agreement": "The slab's 5 methods with dispersion agree on the sign, and span 0.53 eV, or 166% of r²SCAN+rVV10's value."}], "states": [{"state": "the reaction's top", "energy_eV": -0.31, "lengths_Å": {"H95–Cl143": 1.37, "Zr142–O83": 2.11, "O94–H95": 1.57, "Zr142–Cl143": 2.92}, "height_of_its_Zr_above_the_undisturbed_layer's_highest_heavy_atom_Å": -3.5, "bonded_neighbours_Å": {"O83": "Zr142 2.11, Hf84 2.19, Hf64 2.20, Hf69 2.61", "O94": "Hf84 2.08, Hf55 2.21, Zr142 2.19", "H95": "Cl143 1.37", "Zr142": "O83 2.11, O94 2.19, O82 2.38, Cl145 2.39, Cl144 2.45, Cl146 2.50, Cl143 2.92", "Cl143": "H95 1.37, Zr142 2.92"}, "bader_charges_e": {"O83": -1.36, "O94": -1.32, "H95": 0.42, "Zr142": 2.52, "Cl143": -0.45}, "gap_eV": {"r²SCAN+rVV10": 3.89, "HSE06-D3(BJ)": 4.98}, "dipole_e_Å": -0.16}, {"state": "the products on the surface", "energy_eV": -0.57, "lengths_Å": {"H95–Cl143": 1.33, "Zr142–O83": 2.12, "O94–H95": 3.69, "Zr142–Cl143": 3.23}, "height_of_its_Zr_above_the_undisturbed_layer's_highest_heavy_atom_Å": -3.5, "bonded_neighbours_Å": {"O83": "Zr142 2.12, Hf84 2.21, Hf64 2.22, Hf69 2.59", "O94": "Hf84 2.04, Hf55 2.15, Zr142 2.10", "H95": "Cl143 1.33", "Zr142": "O94 2.10, O83 2.12, O82 2.43, Cl145 2.39, Cl146 2.48, Cl144 2.48", "Cl143": "H95 1.33"}, "bader_charges_e": {"O83": -1.37, "O94": -1.31, "H95": 0.41, "Zr142": 2.53, "Cl143": -0.42}, "gap_eV": {"r²SCAN+rVV10": 3.98, "HSE06-D3(BJ)": 5.06}, "dipole_e_Å": -0.2}, {"state": "the surface without what leaves", "energy_eV": -0.32, "lengths_Å": {"Zr142–O83": 2.11}, "height_of_its_Zr_above_the_undisturbed_layer's_highest_heavy_atom_Å": -3.5, "bonded_neighbours_Å": {"O83": "Zr142 2.11, Hf84 2.18, Hf64 2.19", "O94": "Hf84 2.06, Hf55 2.16, Zr142 2.07", "Zr142": "O94 2.07, O83 2.11, O82 2.37, Cl145 2.40, Cl144 2.47, Cl146 2.47"}, "bader_charges_e": {"O83": -1.36, "O94": -1.31, "Zr142": 2.52}, "gap_eV": {"r²SCAN+rVV10": 4.01, "HSE06-D3(BJ)": 5.1}, "dipole_e_Å": -0.16}], "positions_Å": {"the reaction's top": "Hf55 4.12 5.08 17.08; Hf64 2.30 10.09 14.68; Hf69 -1.00 8.59 14.68; O82 2.92 10.80 16.80; O83 1.27 8.66 15.99; Hf84 1.97 6.71 15.28; O94 2.55 6.62 17.28; H95 1.13 6.47 17.94; Zr142 2.33 8.73 17.81; Cl143 -0.01 7.08 18.39; Cl144 0.68 10.34 18.64; Cl145 2.89 8.20 20.08; Cl146 4.62 8.55 16.85"}}, {"sort": "an attack across the Si–O bond that anchors the inhibitor", "equation": "O–[C₃H₉Si]* + ZrCl₄ → O–ZrCl₃* + [C₃H₉Si]Cl", "outcome": "DFT converged a saddle, which in the learned potential leads from the whole precursor to the products. On the way in between the inhibitors, the potential found no hump that lay above both its own top of the reaction and a level 1.1 eV under the gas.", "values": [{"quantity": "energy of the saddle, from the layer and the gas apart", "eV": {"r²SCAN+rVV10": -0.01, "HSE06-D3(BJ)": -0.19, "optB88-vdW": -0.02, "rev-vdW-DF2": 0.25, "ωB97M-V": -0.39}, "agreement": "The slab's 5 methods with dispersion disagree on the sign, and span 0.64 eV."}, {"quantity": "barrier, from the bound precursor to the saddle", "eV": {"r²SCAN+rVV10": 1.21, "HSE06-D3(BJ)": 1.29, "optB88-vdW": 1.1, "rev-vdW-DF2": 1.03, "ωB97M-V": 1.16}, "agreement": "The slab's 5 methods with dispersion span 0.26 eV, or 21% of r²SCAN+rVV10's value."}, {"quantity": "reaction energy with all the products on the surface, from the layer and the gas apart", "eV": {"r²SCAN+rVV10": -1.34, "HSE06-D3(BJ)": -1.53, "optB88-vdW": -1.27, "rev-vdW-DF2": -1.05, "ωB97M-V": -1.58}, "agreement": "The slab's 5 methods with dispersion agree on the sign, and span 0.53 eV, or 40% of r²SCAN+rVV10's value."}, {"quantity": "reaction energy with its last product in the gas, from the layer and the gas apart", "eV": {"r²SCAN+rVV10": -0.98, "HSE06-D3(BJ)": -1.14, "optB88-vdW": -0.84, "rev-vdW-DF2": -0.81, "ωB97M-V": -1.1}, "agreement": "The slab's 5 methods with dispersion agree on the sign, and span 0.33 eV, or 34% of r²SCAN+rVV10's value."}], "states": [{"state": "the reaction's top", "energy_eV": -0.01, "lengths_Å": {"Si129–Cl143": 2.55, "Zr142–O102": 2.04, "Si129–O102": 2.31, "Zr142–Cl143": 2.49}, "height_of_its_Zr_above_the_undisturbed_layer's_highest_heavy_atom_Å": -2.1, "bonded_neighbours_Å": {"O102": "Zr142 2.04, Hf55 2.10", "Si129": "C130 1.85, C138 1.87, C134 1.87, Cl143 2.55", "Zr142": "O102 2.04, O99 2.14, Cl145 2.47, Cl144 2.47, Cl143 2.49, Cl146 2.50", "Cl143": "Zr142 2.49, Si129 2.55"}, "bader_charges_e": {"O102": -1.33, "Si129": 2.82, "Zr142": 2.54, "Cl143": -0.68}, "gap_eV": {"r²SCAN+rVV10": 3.75, "HSE06-D3(BJ)": 4.79}, "dipole_e_Å": 0.0}, {"state": "the products on the surface", "energy_eV": -1.34, "lengths_Å": {"Si129–Cl143": 2.13, "Zr142–O102": 1.93, "Si129–O102": 4.22, "Zr142–Cl143": 2.88}, "height_of_its_Zr_above_the_undisturbed_layer's_highest_heavy_atom_Å": -2.0, "bonded_neighbours_Å": {"O102": "Zr142 1.93, Hf55 2.01", "Si129": "C138 1.85, C130 1.85, C134 1.86, Cl143 2.13", "Zr142": "O102 1.93, O99 2.11, Cl144 2.43, Cl146 2.49, Cl145 2.53, Cl143 2.88", "Cl143": "Si129 2.13, Zr142 2.88"}, "bader_charges_e": {"O102": -1.25, "Si129": 2.94, "Zr142": 2.53, "Cl143": -0.79}, "gap_eV": {"r²SCAN+rVV10": 3.99, "HSE06-D3(BJ)": 5.06}, "dipole_e_Å": 0.34}, {"state": "the surface without what leaves", "energy_eV": -0.98, "lengths_Å": {"Zr142–O102": 1.92}, "height_of_its_Zr_above_the_undisturbed_layer's_highest_heavy_atom_Å": -2.0, "bonded_neighbours_Å": {"O102": "Zr142 1.92, Hf55 1.99", "Zr142": "O102 1.92, O99 2.13, Cl144 2.38, Cl146 2.42, Cl145 2.52"}, "bader_charges_e": {"O102": -1.24, "Zr142": 2.51}, "gap_eV": {"r²SCAN+rVV10": 4.29, "HSE06-D3(BJ)": 5.38}, "dipole_e_Å": -0.32}]}], "not_searched": ["The clean face's reaction ZrCl₄ → ZrCl₃* + Cl* wasn't searched here."], "rates": {"celsius": [150, 250, 350], "gas_pressure_Pa": 10, "log10_collisions_with_a_site_per_second": [4.2, 4.2, 4.1], "the_whole_molecule": {"vibrations": "estimated", "entropy_of_adsorption_J_per_mol_K_at_250_C_and_1_bar": -212, "desorption": {"log10_prefactor_per_second_at_250_C": 19.0, "arrhenius_activation_energy_eV_at_250_C": {"r²SCAN+rVV10": 1.21, "rev-vdW-DF2": 0.77, "optB88-vdW": 1.11, "HSE06-D3(BJ)": 1.47, "ωB97M-V": 1.54}, "log10_rate_constant_per_second": {"r²SCAN+rVV10": [4.6, 7.3, 9.2], "rev-vdW-DF2": [9.8, 11.6, 12.8], "optB88-vdW": [5.8, 8.3, 10.0], "HSE06-D3(BJ)": [1.5, 4.9, 7.1], "ωB97M-V": [0.7, 4.2, 6.6], "spread": [9.1, 7.4, 6.2]}}, "log10_share_of_sites_taken_if_it_did_not_react": {"r²SCAN+rVV10": [-0.5, -3.2, -5.1], "rev-vdW-DF2": [-5.6, -7.4, -8.6], "optB88-vdW": [-1.6, -4.1, -5.9], "HSE06-D3(BJ)": [0.0, -0.8, -3.0], "ωB97M-V": [0.0, -0.3, -2.4], "spread": [5.6, 7.1, 6.2]}}, "reactions": [{"equation": "O–H* + ZrCl₄ → O–ZrCl₃* + HCl", "vibrations": "calculated and estimated", "over_its_transition_state_from_the_bound_molecule": {"log10_prefactor_per_second_at_250_C": 13.1, "arrhenius_activation_energy_eV_at_250_C": {"r²SCAN+rVV10": 0.91, "rev-vdW-DF2": 0.8, "optB88-vdW": 0.82, "HSE06-D3(BJ)": 0.95, "ωB97M-V": 1.01}, "log10_rate_constant_per_second": {"r²SCAN+rVV10": [2.3, 4.3, 5.8], "rev-vdW-DF2": [3.5, 5.3, 6.6], "optB88-vdW": [3.4, 5.2, 6.5], "HSE06-D3(BJ)": [1.8, 3.9, 5.4], "ωB97M-V": [1.1, 3.4, 4.9], "spread": [2.4, 1.9, 1.7]}}, "log10_reverse_rate_constant_per_second": {"r²SCAN+rVV10": [9.5, 10.2, 10.7], "rev-vdW-DF2": [9.6, 10.3, 10.7], "optB88-vdW": [9.4, 10.1, 10.6], "HSE06-D3(BJ)": [9.2, 10.0, 10.5], "ωB97M-V": [9.0, 9.8, 10.3], "spread": [0.6, 0.5, 0.4]}, "desorption_of_its_by_product": "at once", "log10_chance_that_a_colliding_molecule_reacts_before_it_leaves": {"r²SCAN+rVV10": [-2.3, -3.0, -3.4], "rev-vdW-DF2": [-6.3, -6.2, -6.2], "optB88-vdW": [-2.4, -3.1, -3.5], "HSE06-D3(BJ)": [-0.2, -1.0, -1.7], "ωB97M-V": [-0.2, -0.9, -1.7], "spread": [6.1, 5.3, 4.5]}, "log10_rate_per_site_per_second_if_it_were_the_only_reaction": {"r²SCAN+rVV10": [1.8, 1.2, 0.7], "rev-vdW-DF2": [-2.1, -2.1, -2.0], "optB88-vdW": [1.8, 1.1, 0.6], "HSE06-D3(BJ)": [1.8, 3.1, 2.4], "ωB97M-V": [1.1, 3.0, 2.5], "spread": [3.9, 5.2, 4.5]}}, {"equation": "O–[C₃H₉Si]* + ZrCl₄ → O–ZrCl₃* + [C₃H₉Si]Cl, where the inhibitor's group is in square brackets", "vibrations": "calculated and estimated", "over_its_transition_state_from_the_bound_molecule": {"log10_prefactor_per_second_at_250_C": 13.6, "log10_rate_constant_per_second": {"r²SCAN+rVV10": [-1.9, 1.1, 3.1], "rev-vdW-DF2": [0.3, 2.8, 4.6], "optB88-vdW": [-0.5, 2.2, 4.0], "HSE06-D3(BJ)": [-2.7, 0.4, 2.5], "ωB97M-V": [-1.2, 1.6, 3.5], "spread": [3.0, 2.4, 2.1]}}, "log10_rate_per_site_per_second_if_it_were_the_only_reaction": {"r²SCAN+rVV10": [-2.4, -2.1, -2.0], "rev-vdW-DF2": [-5.3, -4.6, -4.0], "optB88-vdW": [-2.0, -1.9, -1.8], "HSE06-D3(BJ)": [-2.7, -0.4, -0.5], "ωB97M-V": [-1.2, 1.3, 1.1], "spread": [4.1, 5.9, 5.1]}}]}}, "on_the_layer_with_one_molecule_missing": {"the_layer_alone": {"room_above_the_roomiest_site_Å": 4.4, "gap_eV": {"r²SCAN+rVV10": 4.34, "HSE06-D3(BJ)": 5.35}, "band_edges_from_the_vacuum_eV": {"r²SCAN+rVV10": {"highest_filled": -5.64, "lowest_empty": -1.3}, "HSE06-D3(BJ)": {"highest_filled": -6.33, "lowest_empty": -0.98}}, "dipole_e_Å": 0.53}, "binding": {"value": {"quantity": "adsorption energy of the whole precursor, which is negative where it binds", "eV": {"r²SCAN+rVV10": -2.24, "HSE06-D3(BJ)": -2.46, "optB88-vdW": -2.1, "rev-vdW-DF2": -1.8, "ωB97M-V": -2.44}, "agreement": "The slab's 5 methods with dispersion agree on the sign, and span 0.66 eV, or 29% of r²SCAN+rVV10's value."}, "held_by": "bonding of its Zr to the face's O, bonding of its Cl to the face's Hf and hydrogen bonding of its Cl to the face's H", "shortest_distances_Å": {"its Cl to the face's Hf": 2.64, "its Zr to the face's O": 2.17}, "height_of_its_Zr_above_the_undisturbed_layer's_highest_heavy_atom_Å": -2.5, "bader_charge_of_the_bound_molecule_e": -0.13}, "reactions": [{"sort": "exchange of its Cl with the face's O–H", "equation": "O–H* + ZrCl₄ → O–ZrCl₃* + HCl", "outcome": "DFT converged a saddle, which in the learned potential leads from the whole precursor to the products. On the way in between the inhibitors, the potential found no hump that lay above both its own top of the reaction and a level 1.1 eV under the gas.", "values": [{"quantity": "energy of the saddle, from the layer and the gas apart", "eV": {"r²SCAN+rVV10": -1.36, "HSE06-D3(BJ)": -1.65, "optB88-vdW": -1.31, "rev-vdW-DF2": -1.07, "ωB97M-V": -1.39}, "agreement": "The slab's 5 methods with dispersion agree on the sign, and span 0.58 eV, or 43% of r²SCAN+rVV10's value."}, {"quantity": "barrier, from the bound precursor to the saddle", "eV": {"r²SCAN+rVV10": 0.88, "HSE06-D3(BJ)": 0.82, "optB88-vdW": 0.79, "rev-vdW-DF2": 0.73, "ωB97M-V": 1.05}, "agreement": "The slab's 5 methods with dispersion span 0.32 eV, or 36% of r²SCAN+rVV10's value."}, {"quantity": "that top less the same reaction's on the clean face, each from its own reactants apart, in its own cell and at its own best site, which needn't be the same one", "eV": {"r²SCAN+rVV10": 0.31, "HSE06-D3(BJ)": 0.22, "optB88-vdW": 0.16, "rev-vdW-DF2": 0.24, "ωB97M-V": 0.27}, "agreement": "The slab's 5 methods with dispersion agree on the sign, and span 0.15 eV, or 48% of r²SCAN+rVV10's value."}, {"quantity": "reaction energy with all the products on the surface, from the layer and the gas apart", "eV": {"r²SCAN+rVV10": -1.67, "HSE06-D3(BJ)": -1.96, "optB88-vdW": -1.68, "rev-vdW-DF2": -1.39, "ωB97M-V": -1.82}, "agreement": "The slab's 5 methods with dispersion agree on the sign, and span 0.57 eV, or 34% of r²SCAN+rVV10's value."}, {"quantity": "reaction energy with its last product in the gas, from the layer and the gas apart", "eV": {"r²SCAN+rVV10": -1.36, "HSE06-D3(BJ)": -1.64, "optB88-vdW": -1.37, "rev-vdW-DF2": -1.13, "ωB97M-V": -1.56}, "agreement": "The slab's 5 methods with dispersion agree on the sign, and span 0.51 eV, or 38% of r²SCAN+rVV10's value."}], "states": [{"state": "the reaction's top", "energy_eV": -1.36, "lengths_Å": {"H103–Cl132": 1.7, "Zr130–O99": 2.06, "O77–H103": 1.08, "H100–O77": 4.1, "Zr130–Cl132": 3.43, "O99–H100": 1.0}, "height_of_its_Zr_above_the_undisturbed_layer's_highest_heavy_atom_Å": -2.5, "other_changes_among_the_surface's_own_bonds": "Hf74–O77 parted", "bonded_neighbours_Å": {"O77": "H103 1.08, Zr130 2.09, Hf73 2.09", "O99": "H100 1.00, Zr130 2.06, Hf71 2.18", "H100": "O99 1.00", "H103": "O77 1.08, Cl132 1.70", "Zr130": "O99 2.06, O77 2.09, Cl133 2.35, Cl134 2.44, Cl131 2.46", "Cl132": "H103 1.70"}, "bader_charges_e": {"O77": -1.33, "O99": -1.31, "H100": 0.64, "H103": 0.57, "Zr130": 2.53, "Cl132": -0.71}, "gap_eV": {"r²SCAN+rVV10": 3.59, "HSE06-D3(BJ)": 4.65}, "dipole_e_Å": -0.28}, {"state": "the products on the surface", "energy_eV": -1.67, "lengths_Å": {"H103–Cl132": 1.34, "Zr130–O99": 2.12, "O77–H103": 2.96, "H100–O77": 3.96, "Zr130–Cl132": 4.11, "O99–H100": 0.99}, "height_of_its_Zr_above_the_undisturbed_layer's_highest_heavy_atom_Å": -2.7, "bonded_neighbours_Å": {"O77": "Zr130 1.91, Hf73 2.11, Hf74 2.44", "O99": "H100 0.99, Zr130 2.12, Hf71 2.17", "H100": "O99 0.99", "H103": "Cl132 1.34", "Zr130": "O77 1.91, O99 2.12, Cl131 2.43, Cl134 2.44, Cl133 2.48", "Cl132": "H103 1.34"}, "bader_charges_e": {"O77": -1.29, "O99": -1.32, "H100": 0.63, "H103": 0.38, "Zr130": 2.52, "Cl132": -0.43}, "gap_eV": {"r²SCAN+rVV10": 3.47, "HSE06-D3(BJ)": 4.52}, "dipole_e_Å": 0.07}, {"state": "the surface without what leaves", "energy_eV": -1.36, "lengths_Å": {"Zr130–O99": 2.17, "H100–O77": 3.87, "O99–H100": 0.99}, "height_of_its_Zr_above_the_undisturbed_layer's_highest_heavy_atom_Å": -2.6, "bonded_neighbours_Å": {"O77": "Zr130 1.92, Hf73 2.10, Hf74 2.36", "O99": "H100 0.99, Hf71 2.16, Zr130 2.17", "H100": "O99 0.99", "Zr130": "O77 1.92, O99 2.17, Cl131 2.42, Cl133 2.43, Cl134 2.45"}, "bader_charges_e": {"O77": -1.31, "O99": -1.33, "H100": 0.62, "Zr130": 2.52}, "gap_eV": {"r²SCAN+rVV10": 3.62, "HSE06-D3(BJ)": 4.67}, "dipole_e_Å": 0.02}], "positions_Å": {"the reaction's top": "Hf69 10.17 8.62 14.84; Hf71 7.47 6.64 15.36; Hf73 7.62 11.00 15.10; O77 6.71 10.69 16.95; O99 6.90 7.32 17.36; H100 6.24 6.71 17.79; H103 6.86 11.51 17.63; Zr130 7.04 9.14 18.31; Cl131 9.45 9.06 17.82; Cl132 7.16 12.50 18.97; Cl133 7.49 9.10 20.62; Cl134 4.63 9.02 18.68"}}, {"sort": "an attack across the Si–O bond that anchors the inhibitor", "equation": "O–[C₃H₉Si]* + ZrCl₄ → O–ZrCl₃* + [C₃H₉Si]Cl", "outcome": "DFT converged a saddle, which in the learned potential leads from the whole precursor to the products. On the way in between the inhibitors, the potential found no hump that lay above both its own top of the reaction and a level 1.1 eV under the gas.", "values": [{"quantity": "energy of the saddle, from the layer and the gas apart", "eV": {"r²SCAN+rVV10": 0.03, "HSE06-D3(BJ)": -0.15, "optB88-vdW": 0.02, "rev-vdW-DF2": 0.23, "ωB97M-V": -0.15}, "agreement": "The slab's 5 methods with dispersion disagree on the sign, and span 0.38 eV."}, {"quantity": "barrier, from the bound precursor to the saddle", "eV": {"r²SCAN+rVV10": 2.27, "HSE06-D3(BJ)": 2.32, "optB88-vdW": 2.13, "rev-vdW-DF2": 2.03, "ωB97M-V": 2.29}, "agreement": "The slab's 5 methods with dispersion span 0.29 eV, or 13% of r²SCAN+rVV10's value."}, {"quantity": "reaction energy with all the products on the surface, from the layer and the gas apart", "eV": {"r²SCAN+rVV10": -1.02, "HSE06-D3(BJ)": -1.29, "optB88-vdW": -1.05, "rev-vdW-DF2": -0.83, "ωB97M-V": -1.17}, "agreement": "The slab's 5 methods with dispersion agree on the sign, and span 0.46 eV, or 45% of r²SCAN+rVV10's value."}, {"quantity": "reaction energy with its last product in the gas, from the layer and the gas apart", "eV": {"r²SCAN+rVV10": -0.53, "HSE06-D3(BJ)": -0.66, "optB88-vdW": -0.43, "rev-vdW-DF2": -0.41, "ωB97M-V": -0.63}, "agreement": "The slab's 5 methods with dispersion agree on the sign, and span 0.25 eV, or 47% of r²SCAN+rVV10's value."}], "states": [{"state": "the reaction's top", "energy_eV": 0.03, "lengths_Å": {"Si117–Cl131": 2.33, "Zr130–O102": 1.99, "Si117–O102": 2.3, "Zr130–Cl131": 2.6}, "height_of_its_Zr_above_the_undisturbed_layer's_highest_heavy_atom_Å": -1.6, "other_changes_among_the_surface's_own_bonds": "Hf24–O51 parted", "bonded_neighbours_Å": {"O102": "Zr130 1.99, Hf55 2.15", "Si117": "C122 1.86, C126 1.88, C118 1.88, Cl131 2.33", "Zr130": "O102 1.99, O72 2.09, Cl133 2.42, Cl132 2.49, Cl131 2.60, Cl134 2.60", "Cl131": "Si117 2.33, Zr130 2.60"}, "bader_charges_e": {"O102": -1.31, "Si117": 2.88, "Zr130": 2.5, "Cl131": -0.71}, "gap_eV": {"r²SCAN+rVV10": 3.47, "HSE06-D3(BJ)": 4.53}, "dipole_e_Å": 0.0}, {"state": "the products on the surface", "energy_eV": -1.02, "lengths_Å": {"Si117–Cl131": 2.08, "Zr130–O102": 1.87, "Si117–O102": 4.57, "Zr130–Cl131": 4.14}, "height_of_its_Zr_above_the_undisturbed_layer's_highest_heavy_atom_Å": -1.4, "other_changes_among_the_surface's_own_bonds": "Hf24–O51 parted", "bonded_neighbours_Å": {"O102": "Zr130 1.87, Hf55 2.08", "Si117": "C118 1.85, C122 1.86, C126 1.87, Cl131 2.08", "Zr130": "O102 1.87, O72 2.20, Cl133 2.38, Cl132 2.40, Cl134 2.58", "Cl131": "Si117 2.08"}, "bader_charges_e": {"O102": -1.2, "Si117": 2.95, "Zr130": 2.47, "Cl131": -0.8}, "gap_eV": {"r²SCAN+rVV10": 3.85, "HSE06-D3(BJ)": 4.92}, "dipole_e_Å": -0.4}, {"state": "the surface without what leaves", "energy_eV": -0.53, "lengths_Å": {"Zr130–O102": 1.87}, "height_of_its_Zr_above_the_undisturbed_layer's_highest_heavy_atom_Å": -1.3, "other_changes_among_the_surface's_own_bonds": "Hf24–O51 parted", "bonded_neighbours_Å": {"O102": "Zr130 1.87, Hf55 2.08", "Zr130": "O102 1.87, O72 2.21, Cl133 2.38, Cl132 2.40, Cl134 2.56"}, "bader_charges_e": {"O102": -1.2, "Zr130": 2.46}, "gap_eV": {"r²SCAN+rVV10": 3.81, "HSE06-D3(BJ)": 4.86}, "dipole_e_Å": -0.37}]}], "not_searched": ["The clean face's reaction ZrCl₄ → ZrCl₃* + Cl* wasn't searched here."], "rates": {"celsius": [150, 250, 350], "gas_pressure_Pa": 10, "log10_collisions_with_a_site_per_second": [4.2, 4.2, 4.1], "the_whole_molecule": {"vibrations": "estimated", "entropy_of_adsorption_J_per_mol_K_at_250_C_and_1_bar": -213, "desorption": {"log10_prefactor_per_second_at_250_C": 19.1, "arrhenius_activation_energy_eV_at_250_C": {"r²SCAN+rVV10": 2.23, "rev-vdW-DF2": 1.79, "optB88-vdW": 2.1, "HSE06-D3(BJ)": 2.46, "ωB97M-V": 2.43}, "log10_rate_constant_per_second": {"r²SCAN+rVV10": [-7.5, -2.4, 1.0], "rev-vdW-DF2": [-2.3, 1.8, 4.6], "optB88-vdW": [-5.9, -1.1, 2.1], "HSE06-D3(BJ)": [-10.2, -4.6, -0.8], "ωB97M-V": [-9.9, -4.4, -0.6], "spread": [7.9, 6.4, 5.4]}}, "log10_share_of_sites_taken_if_it_did_not_react": {"r²SCAN+rVV10": [0.0, 0.0, 0.0], "rev-vdW-DF2": [0.0, 0.0, -0.6], "optB88-vdW": [0.0, 0.0, 0.0], "HSE06-D3(BJ)": [0.0, 0.0, 0.0], "ωB97M-V": [0.0, 0.0, 0.0], "spread": [0.0, 0.0, 0.6]}}, "reactions": [{"equation": "O–H* + ZrCl₄ → O–ZrCl₃* + HCl", "vibrations": "from the clean face and estimated", "over_its_transition_state_from_the_bound_molecule": {"log10_prefactor_per_second_at_250_C": 13.1, "arrhenius_activation_energy_eV_at_250_C": {"r²SCAN+rVV10": 0.87, "rev-vdW-DF2": 0.72, "optB88-vdW": 0.78, "HSE06-D3(BJ)": 0.81, "ωB97M-V": 1.04}, "log10_rate_constant_per_second": {"r²SCAN+rVV10": [2.7, 4.7, 6.1], "rev-vdW-DF2": [4.6, 6.2, 7.3], "optB88-vdW": [3.8, 5.6, 6.8], "HSE06-D3(BJ)": [3.5, 5.3, 6.6], "ωB97M-V": [0.7, 3.0, 4.7], "spread": [3.9, 3.2, 2.6]}}, "log10_reverse_rate_constant_per_second": {"r²SCAN+rVV10": [9.0, 9.8, 10.3], "rev-vdW-DF2": [9.0, 9.7, 10.3], "optB88-vdW": [8.3, 9.2, 9.8], "HSE06-D3(BJ)": [9.0, 9.8, 10.3], "ωB97M-V": [7.6, 8.6, 9.3], "spread": [1.4, 1.2, 1.0]}, "desorption_of_its_by_product": "at once", "log10_chance_that_a_colliding_molecule_reacts_before_it_leaves": {"r²SCAN+rVV10": [0.0, 0.0, 0.0], "rev-vdW-DF2": [0.0, 0.0, 0.0], "optB88-vdW": [0.0, 0.0, 0.0], "HSE06-D3(BJ)": [0.0, 0.0, 0.0], "ωB97M-V": [0.0, 0.0, 0.0], "spread": [0.0, 0.0, 0.0]}, "log10_rate_per_site_per_second_if_it_were_the_only_reaction": {"r²SCAN+rVV10": [2.7, 4.1, 4.1], "rev-vdW-DF2": [4.1, 4.2, 4.1], "optB88-vdW": [3.7, 4.2, 4.1], "HSE06-D3(BJ)": [3.4, 4.1, 4.1], "ωB97M-V": [0.7, 3.0, 4.0], "spread": [3.4, 1.2, 0.1]}}, {"equation": "O–[C₃H₉Si]* + ZrCl₄ → O–ZrCl₃* + [C₃H₉Si]Cl, where the inhibitor's group is in square brackets", "vibrations": "estimated", "over_its_transition_state_from_the_bound_molecule": {"log10_prefactor_per_second_at_250_C": 13.1, "log10_rate_constant_per_second": {"r²SCAN+rVV10": [-14.5, -9.2, -5.6], "rev-vdW-DF2": [-11.7, -6.9, -3.7], "optB88-vdW": [-12.8, -7.9, -4.5], "HSE06-D3(BJ)": [-15.0, -9.7, -6.0], "ωB97M-V": [-14.7, -9.4, -5.8], "spread": [3.3, 2.8, 2.3]}}, "log10_rate_per_site_per_second_if_it_were_the_only_reaction": {"r²SCAN+rVV10": [-14.5, -9.2, -5.6], "rev-vdW-DF2": [-11.7, -7.0, -4.3], "optB88-vdW": [-12.8, -7.9, -4.5], "HSE06-D3(BJ)": [-15.0, -9.7, -6.0], "ωB97M-V": [-14.7, -9.4, -5.8], "spread": [3.3, 2.7, 1.7]}}]}}, "run_times": ["annealing of the layer with the learned potential PET-MAD and D3(BJ), 2 runs (129 to 141 atoms): 707 to 1,006 s each on 16 vCPUs (AMD EPYC).", "search for the precursor's poses on the layer with the learned potential PET-MAD and D3(BJ), 2 runs (134 to 146 atoms): 640 to 851 s each on 16 vCPUs (AMD EPYC, Intel Xeon).", "search for the precursor's reaction in the layer with the learned potential PET-MAD and D3(BJ), 4 runs (134 to 146 atoms): 1,789 to 2,494 s each on 16 vCPUs (AMD EPYC, Intel Xeon).", "r²SCAN+rVV10 relaxation of a molecule in the DFT code, with the learned potential PET-MAD choosing the steps, 4 runs (2 to 14 atoms): 15 to 25 s each on 8 vCPUs (AMD EPYC).", "r²SCAN+rVV10 single point of a molecule in the DFT code, with a search for lower electronic states, 4 runs (2 to 14 atoms): 16 to 29 s each on 8 vCPUs (AMD EPYC).", "r²SCAN+rVV10 relaxation, with the learned potential PET-MAD choosing the steps, 20 runs (120 to 146 atoms): 34 to 482 s each on 16 vCPUs (AMD EPYC, Intel Xeon).", "anneals by molecular dynamics, and relaxations with a learned potential, and not DFT, 6 runs (134 to 146 atoms): 124 to 159 s each on one shared H100.", "r²SCAN+rVV10 single point, with a search for lower electronic states, 18 runs (120 to 146 atoms): 129 to 584 s each on 16 vCPUs (AMD EPYC, Intel Xeon).", "r²SCAN+rVV10 search for a saddle in the DFT code, with the learned potential PET-MAD choosing the steps, 4 runs (134 to 146 atoms): 76 to 288 s each on 16 vCPUs (AMD EPYC, Intel Xeon).", "rev-vdW-DF2 single point, with a search for lower electronic states, 4 runs (129 to 141 atoms): 69 to 137 s each on 16 vCPUs (AMD EPYC).", "optB88-vdW single point, with a search for lower electronic states, 4 runs (129 to 141 atoms): 58 to 106 s each on 16 vCPUs (AMD EPYC, Intel Xeon).", "HSE06-D3(BJ) single point, with a search for lower electronic states (141 atoms): 21 s on one H100.", "ωB97M-V single point, with a search for lower electronic states, 2 runs (129 to 141 atoms): 46 to 47 s each on one H200.", "rev-vdW-DF2 single point of a molecule in the DFT code, with a search for lower electronic states, 4 runs (2 to 14 atoms): 15 to 67 s each on 8 vCPUs (AMD EPYC, Intel Xeon).", "optB88-vdW single point of a molecule in the DFT code, with a search for lower electronic states, 4 runs (2 to 14 atoms): 11 to 62 s each on 8 vCPUs (AMD EPYC, Intel Xeon).", "HSE06-D3(BJ) single point of a molecule in the DFT code, with a search for lower electronic states, 4 runs (2 to 14 atoms): 14 to 96 s each on 8 vCPUs (AMD EPYC, Intel Xeon).", "ωB97M-V single point of a molecule in the DFT code, with a search for lower electronic states, 4 runs (2 to 14 atoms): 35 to 206 s each on 8 vCPUs (AMD EPYC, Intel Xeon).", "rev-vdW-DF2 single points on 7 structures in the DFT code, with a search for lower electronic states, 2 runs (134 to 146 atoms): 632 to 3,161 s each on 16 vCPUs (AMD EPYC, Intel Xeon).", "optB88-vdW single points on 7 structures in the DFT code, with a search for lower electronic states, 2 runs (134 to 146 atoms): 399 to 955 s each on 16 vCPUs (AMD EPYC, Intel Xeon).", "HSE06-D3(BJ) single points on 7 structures in the DFT code, with a search for lower electronic states, 2 runs (134 to 146 atoms): 5,452 to 10,964 s each on 16 vCPUs (Intel Xeon).", "ωB97M-V single points on 7 structures in the DFT code, with a search for lower electronic states, 2 runs (134 to 146 atoms): 14,821 to 42,657 s each on 16 vCPUs (AMD EPYC, Intel Xeon).", "r²SCAN+rVV10 force constants by finite differences in the DFT code, 5 runs (141 to 146 atoms): 672 to 3,416 s each on 16 vCPUs (AMD EPYC, Intel Xeon).", "r²SCAN+rVV10 force constants by finite differences in the DFT code (5 atoms): 136 s on 8 vCPUs (AMD EPYC).", "HSE06-D3(BJ) single point, with a search for lower electronic states, 2 runs (129 atoms): 422 to 785 s each on 16 vCPUs (AMD EPYC, Intel Xeon).", "ωB97M-V single point, with a search for lower electronic states, 2 runs (129 atoms): 1,930 to 2,389 s each on 16 vCPUs (AMD EPYC).", "HSE06-D3(BJ) single point, with a search for lower electronic states (129 atoms): 19 s on one H200."]}